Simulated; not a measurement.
{"title": "On bare α-MoO₃(010), Hhfac hands one hfac to one Mo atom, while the rest of it bonds to an O atom", "sort": "barrier of a ligand's transfer to an oxide", "process": "A model of a step in thermal atomic layer etching. Materials and reagents are varied systematically, so this pair needn't be a known or workable etch.", "equation": "O* + Hhfac → O–H* + hfac*", "notation": "A star marks what is bound to the surface. Each gas is the one written molecule, though some would condense or form dimers, as those of Al and Ga do strongly. hfac is hexafluoroacetylacetonate.", "surface": "bare α-MoO₃(010). The reacting atom is one of the top Mo atoms, chosen for its low coordination. It starts with 6 O as neighbours. Only paths that hand the ligand to that atom were searched.", "series": [{"series": "On oxides, Hhfac hands one hfac to a metal atom, while the rest of it bonds to an O atom", "what_changes": "the surface", "here": "bare α-MoO₃(010)"}, {"series": "On bare α-MoO₃(010), HL hands one L to one Mo atom, while the rest of it bonds to an O atom", "what_changes": "the ligand L", "here": "hfac"}], "method": {"slab": "The slab was cut from the bulk crystal, with one double layer of octahedra, of which the lower Mo and two in three of their O are held. For this record DFT relaxed all but the 27 held atoms of the slab's 72 (Mo₁₈O₅₄), in a periodic cell of 11.04 by 11.71 Å at 90° (1.29 nm²) that is 22.5 Å high.", "dft": "Plane-wave PAW DFT in our DFT code, with a cutoff of 570 eV (around which the plane waves fade out), the Γ point alone, Gaussian smearing of 0.02 eV and a dipole correction. Each gas is one molecule in a box, at the same cutoff. Structures were converged on r²SCAN+rVV10's own forces, to 0.03 eV/Å unless a doubt says otherwise, by our optimiser, in which a learned potential only chooses the next point. Each energy is then a single point with a search for lower electronic states, magnetic ones included. The values in HSE06-D3(BJ), rev-vdW-DF2, RPBE and ωB97M-V are such single points on r²SCAN+rVV10's structures, and not those methods' own minima or saddles. RPBE has no dispersion term, so can put a state that dispersion binds, as it does a large adsorbed molecule, far too high. VASP 6.6.1 repeated r²SCAN+rVV10's single points, with its own PAW datasets and a cutoff of 600 eV.", "search": "Paths were searched with the potential PET-MAD (PET-MAD-S 1.6, learned from r²SCAN without spin), with D3(BJ) added. From 16 choices of reacting atoms it relaxed 416 poses with the bonds half made, tried to climb from 58 of them to saddles, and drove the bonds from 78 other starts, and found 44 paths, repeats included. The choices were of these sorts: H goes to a terminal O of the same Mo atom; H goes to a bridging O of the same Mo atom; H goes to a terminal O that isn't bonded to that Mo atom; H goes to a bridging O that isn't bonded to that Mo atom. One of the lowest paths was then tried in the DFT run that was kept. A path, or another reaction altogether, may exist.", "warnings": "The optimiser's points go through the program's interface for dynamics, which can warn of a trajectory's energy whenever the search jumps to an unrelated structure. A real change of electronic state at a given structure shows against its single point, and is then listed as a doubt."}, "known_errors": ["This sort of step hasn't been checked against measurements on surfaces.", "A search with twice the effort and another seed led DFT to a highest saddle or a product over 0.1 eV lower in 8 of 28 repeated cases (by up to 1.19 eV), and to another sort of outcome in 3. On bare oxides alone, it found a lower one in 4 of 7. A finer k-mesh changed 14 cases' energies by 0.003 eV on average (0.4% of their mean size), and by at most 0.01.", "Molecules and crystals passed our check of the changes between like cases, against measured or tabulated enthalpies, which include the vibrations that these energies lack. r²SCAN+rVV10's mean errors, with their shares of the enthalpies' mean size, were 0.17 eV (5%) for 19 sublimations of halides, 0.10 eV (9%) for 13 gaseous dimers and adducts, 0.31 eV (33%) for 9 gas reactions that each exchange two to four F for Cl (half of it from InF₃ alone) and 0.33 eV (35%) for 4 reactions that form gaseous acetylacetonates. In the first two groups its values mostly lie above the enthalpies. On r²SCAN+rVV10's structures the four shares were 4, 8, 50 and 52% in HSE06-D3(BJ); 11, 10, 39 and 46% in rev-vdW-DF2; 43, 42, 41 and 53% in RPBE; 4, 5, 35 and 24% in ωB97M-V.", "Energies are electronic ones, extrapolated to no smearing, with no zero-point, thermal or entropy terms and no spin–orbit coupling. They hold for this slab and coverage, and the slab's size wasn't varied for this case."], "doubts": ["The face's indices are those of the setting Pbnm. The slab is one sheet, which is too thin for a step that removes Mo.", "Some of these results are doubtful; see the notes after them."], "reacting_bonds": {"where_the_product's_search_began": "H goes to a bridging O of the same Mo atom", "bonds_to_form": ["O74–Mo55", "H73–O48"], "bonds_to_break": ["H73–O86"], "bonds_free_to_break_or_stay": ["O48–Mo55"]}, "outcome": "No path for this step was found, so the barrier is unknown. The search ended thus: “The search hadn't ended after 540 DFT calculations.” The product is the lowest that a separate search with the potential found, relaxed by DFT.", "values": [{"quantity": "barrier", "definition": "No path was found.", "eV": null}, {"quantity": "adsorption energy", "definition": "The energy of the adsorbed complex less that of the reactants apart. It's negative where the gas binds, before it reacts. Only places near the reacting sites were searched.", "eV": {"r²SCAN+rVV10": -0.42, "HSE06-D3(BJ)": -0.39, "rev-vdW-DF2": -0.3, "RPBE": 0.26, "r²SCAN+rVV10 in VASP": -0.43}, "agreement": "The slab's 3 methods with dispersion agree on the sign, and span 0.12 eV, or 29% of r²SCAN+rVV10's value. RPBE, without dispersion, has the opposite sign to r²SCAN+rVV10."}, {"quantity": "reaction energy", "definition": "The energy of the surface after the step less that of the reactants apart. It's negative where the step releases energy.", "eV": {"r²SCAN+rVV10": 0.38, "HSE06-D3(BJ)": 0.43, "rev-vdW-DF2": 0.55, "RPBE": 1.59, "ωB97M-V": 0.66, "r²SCAN+rVV10 in VASP": 0.38}, "agreement": "The slab's 4 methods with dispersion agree on the sign, and span 0.28 eV, or 74% of r²SCAN+rVV10's value. RPBE, without dispersion, has the same sign as r²SCAN+rVV10."}], "notes": ["HSE06-D3(BJ)'s values are less sure, since the program warned of the surface before the step, the adsorbed complex and the surface after the step (dispersion reference change).", "D3's coefficients for Mo switch near these structures, by a step of about 0.15 eV for each such atom, so HSE06-D3(BJ)'s values, and any that build on them, are less sure."], "states": {"about": "All of these are r²SCAN+rVV10's, unless a key names another method. An atom's number is its place in the cell, and a bonded neighbour is any atom within about 1.3 times the sum of the covalent radii, which at a saddle can be a mere contact. Energies count from the surface before the step, with any arriving gas far away. Stiff vibrations are the harmonic ones above 1300 cm⁻¹, of the atoms around the reacting bonds alone. A slab's gap and edges are those of the whole thin slab at its k-points, surface states and underside included, so they aren't the material's own. Where a molecule has no bound empty level, its LUMO is a state of its box. The dipole is the whole cell's, and is positive where its positive end is on top.", "in_order": [{"state": "the surface before the step", "is": "a minimum", "lengths_Å": {"O48–Mo55": 2.18}, "bonded_neighbours_Å": {"O48": "Mo57 1.75, Mo55 2.18", "Mo55": "O64 1.67, O46 1.75, O37 1.93, O43 1.94, O48 2.18, O28 2.40"}, "bader_charges_e": {"O48": -0.97, "Mo55": 2.8}, "gap_eV": {"r²SCAN+rVV10": 2.68, "HSE06-D3(BJ)": 3.66}, "band_edges_from_the_vacuum_eV": {"r²SCAN+rVV10": {"highest_filled": -9.24, "lowest_empty": -6.57}, "HSE06-D3(BJ)": {"highest_filled": -9.99, "lowest_empty": -6.33}}, "dipole_e_Å": 0.03}, {"state": "the arriving gas", "is": "a molecule of C₅H₂O₂F₆", "lengths_Å": {"H73–O86": 1.01}, "stiff_vibrations_per_cm": [1388, 1543, 1665, 2895], "bonded_neighbours_Å": {"H73": "O86 1.01", "O74": "C75 1.23", "O86": "H73 1.01, C81 1.31"}, "bader_charges_e": {"H73": 0.65, "O74": -1.15, "O86": -1.16}, "homo_lumo_gap_eV": {"r²SCAN+rVV10": 3.76, "HSE06-D3(BJ)": 4.67}}, {"state": "the adsorbed complex", "is": "a minimum off the path, the lowest that was found with the gas whole, which may lie at another site", "energy_eV": -0.42, "lengths_Å": {"H73–O86": 1.0, "H73–O64": 2.32, "O86–O70": 2.84}, "stiff_vibrations_per_cm": [1391, 1510, 1659, 3018], "bonded_neighbours_Å": {"O64": "Mo55 1.67", "O70": "Mo61 1.67", "H73": "O86 1.00", "O86": "H73 1.00, C81 1.31"}, "bader_charges_e": {"O64": -0.72, "O70": -0.73, "H73": 0.65, "O86": -1.16, "sum over the atoms from the gas": 0.0}, "gap_eV": {"r²SCAN+rVV10": 1.11, "HSE06-D3(BJ)": 1.87}, "dipole_e_Å": 0.12}, {"state": "the surface after the step", "is": "a minimum", "energy_eV": 0.38, "lengths_Å": {"O74–Mo55": 2.03, "H73–O48": 1.05, "H73–O86": 3.34, "O48–Mo55": 3.01}, "stiff_vibrations_per_cm": [1412, 1605, 2074], "bonded_neighbours_Å": {"O48": "H73 1.05, Mo57 1.82", "Mo55": "O64 1.66, O46 1.75, O43 1.87, O74 2.03, O86 2.20", "H73": "O48 1.05", "O74": "C75 1.28, Mo55 2.03", "O86": "C81 1.25, Mo55 2.20"}, "bader_charges_e": {"O48": -1.09, "Mo55": 2.74, "H73": 0.66, "O74": -1.17, "O86": -1.19, "sum over the atoms from the gas": 0.09}, "gap_eV": {"r²SCAN+rVV10": 2.26, "HSE06-D3(BJ)": 3.01}, "band_edges_from_the_vacuum_eV": {"r²SCAN+rVV10": {"highest_filled": -8.17, "lowest_empty": -5.91}, "HSE06-D3(BJ)": {"highest_filled": -8.68, "lowest_empty": -5.68}}, "dipole_e_Å": 0.61, "other_bonds_since_the_reactants": "Mo55–O86 formed, and O28–Mo55 and O37–Mo55 parted"}]}, "structures": {"about": "Positions in Å of the reacting groups and the atoms that hold them, with the vacuum along +z. The minima and saddles are r²SCAN+rVV10's. The slab is periodic in its plane, so two bonded atoms may be printed a cell apart.", "the surface before the step": "O28 0.91 11.70 8.18; O37 2.75 11.70 10.04; O43 -0.93 11.70 10.04; O46 0.91 13.72 10.31; O48 0.91 9.82 10.31; Mo55 0.92 11.99 10.56; Mo57 0.92 8.09 10.56; O64 0.91 11.84 12.22", "the surface after the step": "O28 0.90 11.67 8.05; O37 2.77 11.59 10.00; O43 -0.99 11.74 10.27; O46 0.96 13.72 10.45; O48 1.15 9.81 10.49; Mo55 0.22 12.51 11.46; Mo57 0.93 8.01 10.59; O64 -0.71 13.43 12.49; H73 1.91 10.49 10.23; O74 1.83 12.37 12.69; C75 1.87 12.06 13.93; C76 3.07 12.64 14.71; F77 2.63 13.12 15.89; F78 3.96 11.68 14.97; F79 3.65 13.62 14.05; C80 0.97 11.27 14.61; C81 -0.07 10.63 13.92; C82 -1.00 9.68 14.69; F83 -0.74 8.41 14.36; F84 -0.83 9.81 16.01; F85 -2.27 9.95 14.39; O86 -0.32 10.76 12.69; H87 1.10 11.10 15.67"}, "notes_on_the_results": {"doubts": ["By the surface after the step, Mo55 has lost 2 further bonds and risen 0.9 Å. So this path also pulls that atom from its site, and says little about the step at a more open one.", "In the surface after the step the slab's own bonds O28–Mo55, O37–Mo55 and O48–Mo55 have also parted, and its energy includes that rebuilding."]}, "run_times": ["search for a molecule's low forms with the learned potential OrbMol-v2 (15 atoms): 82 s on 8 vCPUs (AMD EPYC).", "search for the step's paths with the learned potential PET-MAD and D3(BJ), 2 runs (87 atoms): 9,106 to 11,272 s each on 16 vCPUs (AMD EPYC, Intel Xeon).", "r²SCAN+rVV10 relaxation in our DFT code, with the learned potential PET-MAD choosing the steps, 10 runs (72 to 87 atoms): 46 to 404 s each on 16 vCPUs (AMD EPYC, Intel Xeon).", "r²SCAN+rVV10 single point in our DFT code, with a search for lower electronic states, 10 runs (72 to 87 atoms): 62 to 210 s each on 16 vCPUs (AMD EPYC, Intel Xeon).", "r²SCAN+rVV10 relaxation of a molecule in our DFT code, with the learned potential PET-MAD choosing the steps (15 atoms): 44 s on 8 vCPUs (AMD EPYC).", "r²SCAN+rVV10 single point of a molecule in our DFT code, with a search for lower electronic states (15 atoms): 38 s on 8 vCPUs (AMD EPYC).", "r²SCAN+rVV10 search for saddles and their ends in our DFT code, with the learned potential PET-MAD choosing the steps, 2 runs (87 atoms): 6,340 to 9,966 s each on 16 vCPUs (AMD EPYC).", "search for the lowest product with the learned potential PET-MAD and D3(BJ) (87 atoms): 549 s on 16 vCPUs (AMD EPYC).", "rev-vdW-DF2 single point of a molecule in our DFT code, with a search for lower electronic states (15 atoms): 22 s on 8 vCPUs (AMD EPYC).", "RPBE single point of a molecule in our DFT code, with a search for lower electronic states (15 atoms): 12 s on 8 vCPUs (AMD EPYC).", "HSE06-D3(BJ) single point of a molecule in our DFT code, with a search for lower electronic states (15 atoms): 17 s on one H200.", "ωB97M-V single point of a molecule in our DFT code, with a search for lower electronic states (15 atoms): 18 s on one H200.", "rev-vdW-DF2 single point in our DFT code, with a search for lower electronic states, 4 runs (72 to 87 atoms): 43 to 108 s each on 16 vCPUs (AMD EPYC, Intel Xeon).", "RPBE single point in our DFT code, with a search for lower electronic states, 4 runs (72 to 87 atoms): 26 to 136 s each on 16 vCPUs (AMD EPYC, Intel Xeon).", "HSE06-D3(BJ) single point in our DFT code, with a search for lower electronic states (72 atoms): 15 s on one H200.", "ωB97M-V single point in our DFT code, with a search for lower electronic states (72 atoms): 29 s on one H100.", "HSE06-D3(BJ) single point in our DFT code, with a search for lower electronic states, 3 runs (87 atoms): 576 to 990 s each on 16 vCPUs (AMD EPYC 9755, Intel Xeon).", "ωB97M-V single point in our DFT code, with a search for lower electronic states (87 atoms): 1,041 s on 16 vCPUs (Intel Xeon).", "r²SCAN+rVV10 force constants by finite differences in our DFT code, 4 runs (72 to 87 atoms): 361 to 813 s each on 16 vCPUs (AMD EPYC).", "r²SCAN+rVV10 force constants by finite differences in our DFT code (15 atoms): 146 s on 8 vCPUs (AMD EPYC)."]}